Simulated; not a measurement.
{"formula": "V3Ir2Pt", "space_group": "Imma", "property": "plasma frequency and Fermi velocity", "method": {"name": "r²SCAN", "program": "The DFT code and BoltzTraP2 26.3.1", "known_error": "In our tests on 28 metals, its plasma frequencies missed the measured ones by 13% in the median and were mostly too high, most of all in the magnets Fe and FeSn, at 1.7 and 2.6 times the measured."}, "notes": ["BoltzTraP2 interpolated the bands from 1319 irreducible k-points. The sums over the Fermi surface are at 300 K, without spin–orbit coupling. The plasma frequency is Drude's, unscreened. All electrons are taken to have one mean free path λ, which isn't calculated. Correlations that make electrons heavier are left out.", "These are the figures of the magnetic order that is given, and can change much with that order.", "The remaining notes are on the crystal's structure and ground state.", "r²SCAN can give a metal moments that are too large, or that the real one lacks, and can choose the wrong order."], "structure": {"cell": {"a": 3.866, "b": 7.42, "c": 11.578}, "sites": [["V", "4a", 0, 0, 0], ["V", "8h", 0, 0.0081, 0.3355], ["Ir", "4e", 0, 0.25, 0.1652], ["Ir", "4e", 0, 0.25, 0.5029], ["Pt", "4e", 0, 0.25, 0.832]], "relaxed_in": "r²SCAN", "starting_structure": "a calculated one from the Alexandria database"}, "values": {"plasma_frequency_eV": 4.17, "rms_fermi_velocity_1e5_m_per_s": 3.54, "resistivity_times_mean_free_path_1e-16_ohm_m2": 11.5, "lowest_plasma_frequency_eV": 3.42, "highest_plasma_frequency_eV": 5.14, "resistivity_times_mean_free_path_along_best_axis_1e-16_ohm_m2": 7.4, "resistivity_times_mean_free_path_along_worst_axis_1e-16_ohm_m2": 16.4, "spin_polarisation_of_current_percent": -4}, "ground_state": {"method": "r²SCAN", "program": "dft", "energy_above_hull_meV_per_atom": 32, "magnetic_order": "ferrimagnetic", "kind_of_order_is_decided_in_this_method": false}, "notes_on_the_results": {"notes": ["The plasma frequency is 5.14 eV along a, 3.77 along c and 3.42 along b, with a root mean square of 4.17.", "The resistivity times λ is 7.40 × 10⁻¹⁶ Ω m² along a, 15.2 along c and 16.4 along b, with a harmonic mean of 11.5.", "The mean plasma frequency is 2.89 eV for the majority spin and 3.01 eV for the minority spin, which add in squares. In these sums the two spins have 0.32 and 0.41 states per eV and atom, with root-mean-square velocities of 3.69 and 3.41 × 10⁵ m/s. With one relaxation time, the current's spin polarisation is 4%, in favour of the minority spin."]}, "run_times": {"this_property": ["r²SCAN single point with band energies, 10 runs (12 atoms, 540 k-points, spin-polarised): from 34 s (bands at 78 k-points) to 1.9 min (bands at 320 k-points) on 16 vCPUs (AMD EPYC), summing to 12 min.", "BoltzTraP2, band interpolation and Boltzmann transport, 4 runs (12 atoms): from 6 s (22 bands, 78 irreducible k-points) to 22 s (23 bands, 1,319 irreducible k-points) on 4 vCPUs (AMD EPYC), summing to 46 s.", "Together these used 3.4 vCPU-hours."]}}